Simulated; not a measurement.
{"formula": "AgCuIn2Te4", "space_group": "I-42m", "property": "piezoelectric response", "method": {"name": "r²SCAN+rVV10, from the Berry phases and stresses of strained cells, the Born charges and the vibrations at Γ, at 0 K, with the response to a field in r²SCAN", "program": "dft", "known_error": "In our tests of r²SCAN on three crystals like wurtzite, d₃₃ was 2 to 20% from the measured one, and a soft crystal's coefficients, or those whose electrons' and atoms' parts largely cancel, can be much further off."}, "notes": ["The coefficients are the independent ones of one domain, in Voigt's notation, with x along a and y in the plane of a and b. e is for a held strain, and d for a free crystal. Both change sign in the inverted crystal.", "The values leave out spin–orbit coupling.", "The remaining notes are on the crystal's structure and ground state.", "The ground state's two gaps alone don't show whether spin–orbit coupling has inverted the bands.", "r²SCAN+rVV10 puts Cu's and Ag's filled d levels too high, so such a compound's gap is typically 0.6 to 1.1 eV too narrow, and can close.", "With spin–orbit coupling a gap in r²SCAN+rVV10 is usually too narrow, unless the bands are inverted, so it needn't be nearer the real one than the gap without."], "caution": "Some of these results are doubtful; see the notes after them.", "structure": {"cell": {"a": 6.332, "c": 12.583}, "sites": [["Ag", "2a", 0, 0, 0], ["Cu", "2b", 0, 0, 0.5], ["In", "4d", 0, 0.5, 0.25], ["Te", "8i", 0.2365, 0.2365, 0.3855]], "relaxed_in": "r²SCAN+rVV10", "starting_structure": "a calculated one from the Alexandria database"}, "values": {"largest_longitudinal_e_C_per_m2": null, "largest_longitudinal_d_pC_per_N": null, "largest_shear_d_pC_per_N": null, "size_of_hydrostatic_d_pC_per_N": null, "largest_longitudinal_g_mV_m_per_N": null, "largest_thickness_coupling_k2_percent": null, "largest_shear_thickness_coupling_k2_percent": null, "largest_clamped_film_e31f_C_per_m2": null, "largest_harvesting_figure_GPa": null, "e_C_per_m2": null, "d_pC_per_N": null}, "ground_state": {"method": "r²SCAN+rVV10", "program": "dft", "energy_above_hull_meV_per_atom": 4, "magnetic_order": "none"}, "notes_on_the_results": {"notes": ["The numbers that follow are only as calculated, and are too unsure to count as results. In r²SCAN+rVV10 the least direct gap is only 0.24 eV, under our limit of 0.3 eV, below which the response to a field may not be converged.", "Piezoelectric stress coefficients, with x along a and y in the plane of a and b: e₁₄ = −0.04 and e₃₆ = −0.06 C/m². Strain coefficients, for a free crystal, as calculated but too unsure to count: d₁₄ = −1.9 and d₃₆ = −2.4 pC/N.", "Elastic constants, with the atoms free and no field: C₁₁ = 63.0, C₁₂ = 42.4, C₁₃ = 41.8, C₃₃ = 62.5, C₄₄ = 24.2 and C₆₆ = 24.4 GPa.", "The longitudinal e is largest in size along (x, y, z) = (0.58, 0.58, 0.58), at −0.06 C/m². Of that, +0.68 comes from the electrons with the atoms held, and −0.74 from the atoms' shifts.", "A plate's most nearly longitudinal thickness vibration has a coupling k² of under 0.1%, however the plate is cut. A shear thickness vibration's k² is up to 0.1%, with the normal along (x, y, z) = (0.70, 0.00, 0.71). Its motion is along (x, y, z) = (0.00, 1.00, 0.00), with an e of 0.05 C/m² in size and a stiffness at zero field of 24.3 GPa. The static permittivity along that normal is 14.0.", "In a film that its substrate holds in the plane, the transverse coefficient e₃₁,f, which is the charge on its faces for a stretch in the plane, is up to 0.06 C/m² in size, with the film's normal along c. With that normal, e₃₁,f is −0.06 C/m² for a stretch along (x, y, z) = (0.71, 0.71, 0.00), against +0.06 for one across that. Of the −0.06, +0.50 comes from the electrons with the atoms held, and −0.56 from the atoms' shifts, to which the vibration at 179 cm⁻¹ (55% In and 39% Te, by kinetic energy) gives −0.40. The harvesting figure e₃₁,f²/ε is under 0.1 GPa.", "In size, the largest longitudinal d is 1.2 pC/N, along (x, y, z) = (0.58, 0.58, 0.58). The largest voltage coefficient g of a plate with electrodes on its faces, which is d over the free crystal's permittivity, both along its normal, is 9.5 mV m/N, along (x, y, z) = (0.58, 0.58, 0.58). The largest shear coefficient of any cut is 2.4 pC/N in size, with the field along c, and the shear in the plane normal to the field. The crystal isn't polar, so an equal pressure on all sides gives no polarisation.", "No total e here reaches 0.1 C/m², and two programs' values can differ by 0.02 C/m², so e and the figures that follow from it are rough."]}, "run_times": {"this_property": ["r²SCAN+rVV10 finite-difference Γ-point phonons with their ground state (8 atoms, 147 k-points): 70 s on 16 vCPUs (AMD EPYC).", "r²SCAN DFPT permittivity and Born charges with their ground state (8 atoms, 147 k-points, 10×10×10 k-mesh for the density and further k-points of its own for the field's response): 79 s on 16 vCPUs (AMD EPYC).", "r²SCAN+rVV10 single point with Berry-phase polarisation, 2 runs (8 atoms, 7×7×7 k-mesh): 2.1 to 2.6 min each on 4 vCPUs (AMD EPYC).", "r²SCAN+rVV10 single point with Berry-phase polarisation, 3 runs (8 atoms, 7×7×7 k-mesh): 64 s to 1.7 min each on 16 vCPUs (AMD EPYC), summing to 4.2 min.", "Together these used 2.1 vCPU-hours."]}}